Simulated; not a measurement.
{"formula": "ScCuGe", "space_group": "P-62m", "property": "electric field gradients and quadrupole couplings", "method": {"name": "r²SCAN", "program": "dft", "known_error": "In our tests on 74 crystals, 83 quadrupole couplings of various elements lay typically 10% from the measured ones, and within 25% four times in five, though small ones can be far off."}, "notes": ["The gradients are for atoms at rest. Vzz is the tensor's principal value of largest size. A coupling is the size of eQVzz/h, for the isotope's tabulated quadrupole moment Q (Stone, IAEA, INDC(NDS)-0833, 2021). A site's number counts its element's sites in the structure's order."], "caution": "Some of these results are doubtful; see the notes after them.", "values": {"sites": {"Sc": {"Vzz_1e21_V_per_m2": 1.73, "asymmetry": 0.78, "isotope": "45Sc", "quadrupole_coupling_size_MHz": 9.19, "highest_NQR_line_MHz": 1.84}, "Cu": {"Vzz_1e21_V_per_m2": -0.46, "asymmetry": 0.24, "Vzz_axis": "at right angles to c", "isotope": "63Cu", "quadrupole_coupling_size_MHz": 2.47, "highest_NQR_line_MHz": 1.25}, "Ge1": {"Vzz_1e21_V_per_m2": 0.78, "asymmetry": 0.0, "isotope": "73Ge", "quadrupole_coupling_size_MHz": 3.69, "highest_NQR_line_MHz": 0.614}, "Ge2": {"Vzz_1e21_V_per_m2": -5.98, "asymmetry": 0.0, "isotope": "73Ge", "quadrupole_coupling_size_MHz": 28.3, "highest_NQR_line_MHz": 4.72}}}, "structure": {"cell": {"a": 6.498, "c": 3.962}, "sites": [["Sc", "3f", 0.4279, 0, 0], ["Cu", "3g", 0.7573, 0, 0.5], ["Ge", "1a", 0, 0, 0], ["Ge", "2d", "1/3", "2/3", 0.5]], "relaxed_in": "r²SCAN", "starting_structure": "a calculated one from the Materials Project"}, "ground_state": {"method": "r²SCAN", "program": "dft", "energy_above_hull_meV_per_atom": 0, "magnetic_order": "none"}, "notes_on_the_results": {"notes": ["By Löwdin's projections, Cu's d orbitals hold 9.71 electrons, and dxy + dx²−y² − (dxz + dyz)/2 − dz² is −0.01, with z along the axis of Vzz. These counts move charge from anions to cations, so they compare only between sites with like neighbours, and to about 0.03 electron. A positive imbalance makes Vzz more positive, but uneven p orbitals, which aren't counted, often outweigh it.", "At Sc, Ge1 and Ge2, a coarser mesh of k-points may change the gradient by up to a quarter, or by 0.04 × 10²¹ V/m² where it is small."]}, "run_times": {"this_property": ["r²SCAN single point with electric field gradients (9 atoms, 3,549 k-points): 39 s on 16 vCPUs (AMD EPYC).", "r²SCAN single point with electric field gradients (9 atoms, 1,600 k-points): 27 s on 4 vCPUs (AMD EPYC).", "r²SCAN single point (9 atoms, 832 k-points): 32 s on 4 vCPUs (AMD EPYC).", "Together these used 14 vCPU-minutes."]}}